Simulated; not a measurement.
{"formula": "CsSCN", "space_group": "Pnma", "property": "formation and cohesive energy", "units": {"formation energy": "eV per atom", "cohesive energy": "eV per atom"}, "notes": ["These energies are for 0 K, without zero-point motion, and without spin–orbit coupling unless their method names it.", "The starting structure is a calculated one from the Materials Project, with 16 atoms in the primitive cell.", "A method without structure_from relaxed the crystal itself. Its time sums all of its runs on this crystal, with any search of magnetic orders. A method with structure_from starts from that ground state, whose runs its time leaves out, and so does one with relaxed_again_from, which then relaxes the crystal by its own method. Runs on elements and free atoms, which many crystals share, are mostly left out too. Machines differ, so like runs' times can differ severalfold. K-points are counted before symmetry."], "caution": "Some of these results are doubtful; see the notes after them.", "calculated": {"the local density approximation": [{"method": "LDA", "program": "our DFT code", "notes": ["Its PAW files were made for PBE, and in tests two programs' LDA formation energies typically differed by 0.01 eV per atom, and by 0.02 in oxides."], "values": {"formation energy": -0.491}, "vCPU_hours": 0.064, "longest_run": "Our DFT code, LDA single point (16 atoms, 24 k-points, spin-polarised): 14 s on 4 vCPUs (Intel Xeon)"}], "GGAs": [{"method": "BLYP", "program": "our DFT code", "caution": "Some of these results are doubtful; see the notes after them.", "values": {"formation energy": -0.516}, "vCPU_hours": 0.11, "longest_run": "Our DFT code, BLYP relaxation (16 atoms, 24 k-points, 12 steps): 27 s on 4 vCPUs (Intel Xeon)"}, {"method": "PBE", "program": "our DFT code", "values": {"formation energy": -0.455}, "vCPU_hours": 0.11, "longest_run": "Our DFT code, PBE relaxation (16 atoms, 24 k-points, 7 steps): 18 s on 4 vCPUs (Intel Xeon)"}, {"method": "PBEsol", "program": "our DFT code", "values": {"formation energy": -0.44}, "vCPU_hours": 0.057, "longest_run": "Our DFT code, PBEsol relaxation (16 atoms, 24 k-points, 7 steps): 15 s on 4 vCPUs (Intel Xeon)"}, {"method": "revPBE", "program": "our DFT code", "caution": "Some of these results are doubtful; see the notes after them.", "values": {"formation energy": -0.446}, "vCPU_hours": 0.13, "longest_run": "Our DFT code, revPBE relaxation (16 atoms, 24 k-points, 11 steps): 27 s on 4 vCPUs (Intel Xeon)"}, {"method": "RPBE", "program": "our DFT code", "caution": "Some of these results are doubtful; see the notes after them.", "values": {"formation energy": -0.457}, "vCPU_hours": 0.13, "longest_run": "Our DFT code, RPBE relaxation (16 atoms, 24 k-points, 11 steps): 26 s on 4 vCPUs (Intel Xeon)"}], "GGAs with dispersion forces": [{"method": "BEEF-vdW", "program": "VASP 6.6.1", "values": {"formation energy": -0.546}}, {"method": "optB86b-vdW", "program": "VASP 6.6.1", "values": {"formation energy": -0.536}}, {"method": "optB88-vdW", "program": "VASP 6.6.1", "values": {"formation energy": -0.572}}, {"method": "PBE+D3", "program": "our DFT code", "values": {"formation energy": -0.486}, "vCPU_hours": 0.097, "longest_run": "Our DFT code, PBE+D3 single point (16 atoms, 96 k-points): 15 s on 4 vCPUs (Intel Xeon)"}, {"method": "rev-vdW-DF2", "program": "VASP 6.6.1", "values": {"formation energy": -0.517}}, {"method": "revPBE+D3", "program": "our DFT code", "values": {"formation energy": -0.478}, "vCPU_hours": 0.11, "longest_run": "Our DFT code, revPBE+D3 relaxation (16 atoms, 24 k-points, 6 steps): 14 s on 4 vCPUs (Intel Xeon)"}, {"method": "rVV10", "program": "VASP 6.6.1", "values": {"formation energy": -0.545}}, {"method": "vdW-DF-cx", "program": "VASP 6.6.1", "values": {"formation energy": -0.51}}, {"method": "vdW-DF2", "program": "VASP 6.6.1", "values": {"formation energy": -0.623}}, {"method": "vdW-DF3-opt2", "program": "VASP 6.6.1", "values": {"formation energy": -0.522}}], "meta-GGAs": [{"method": "LAK", "program": "VASP 6.6.1", "values": {"formation energy": -0.596}}, {"method": "MS2", "program": "VASP 6.6.1", "values": {"formation energy": -0.475}}, {"method": "revTPSS", "program": "VASP 6.6.1", "notes": ["In our tests this functional took one or more elements, which it isn't run on, to energies that seem too low by over 0.1 eV per atom. A compound could do the same."], "values": {"formation energy": -0.484}}, {"method": "r²SCAN", "program": "our DFT code", "values": {"formation energy": -0.563, "cohesive energy": 4.57}, "vCPU_hours": 0.1, "longest_run": "Our DFT code, r²SCAN single point (16 atoms, 24 k-points, spin-polarised): 16 s on 4 vCPUs (Intel Xeon)"}, {"method": "r²SCAN", "program": "VASP 6.6.1", "values": {"formation energy": -0.564, "cohesive energy": 4.57}}, {"method": "r²SCAN+D3", "program": "our DFT code", "values": {"formation energy": -0.574}, "vCPU_hours": 0.12, "longest_run": "Our DFT code, r²SCAN+D3 single point (16 atoms, 96 k-points): 17 s on 4 vCPUs (Intel Xeon)"}, {"method": "r²SCAN+D4", "program": "our DFT code", "values": {"formation energy": -0.564}, "vCPU_hours": 0.11, "longest_run": "Our DFT code, r²SCAN+D4 single point (16 atoms, 24 k-points, spin-polarised): 14 s on 4 vCPUs (Intel Xeon)"}, {"method": "r²SCAN+rVV10", "program": "our DFT code", "values": {"formation energy": -0.583, "cohesive energy": 4.67}, "vCPU_hours": 0.11, "longest_run": "Our DFT code, r²SCAN+rVV10 single point (16 atoms, 24 k-points, spin-polarised): 16 s on 4 vCPUs (Intel Xeon)"}, {"method": "SCAN", "program": "VASP 6.6.1", "values": {"formation energy": -0.56}}], "hybrid functionals": [{"method": "B3LYP", "program": "our DFT code", "caution": "Some of these results are doubtful; see the notes after them.", "values": {"formation energy": -0.538}, "vCPU_hours": 0.52, "longest_run": "Our DFT code, B3LYP relaxation (16 atoms, 8 k-points, 14 steps): 54 s on 16 vCPUs (AMD EPYC)"}, {"method": "HSE06", "program": "our DFT code", "values": {"formation energy": -0.464}, "vCPU_hours": 0.42, "longest_run": "Our DFT code, HSE06 relaxation (16 atoms, 8 k-points, 7 steps): 38 s on 16 vCPUs (Intel Xeon)"}, {"method": "HSE06+D3", "program": "our DFT code", "values": {"formation energy": -0.521}, "vCPU_hours": 0.28, "longest_run": "Our DFT code, r²SCAN+rVV10 single point (16 atoms, 24 k-points, spin-polarised): 16 s on 4 vCPUs (Intel Xeon)"}, {"method": "HSEsol", "program": "our DFT code", "values": {"formation energy": -0.46}, "vCPU_hours": 0.81, "longest_run": "Our DFT code, HSEsol relaxation (16 atoms, 8 k-points, 5 steps): 92 s on 16 vCPUs (AMD EPYC)"}, {"method": "PBE0", "program": "our DFT code", "values": {"formation energy": -0.474}, "vCPU_hours": 0.42, "longest_run": "Our DFT code, PBE0 single point with band energies (16 atoms, 3×3×3 k-mesh, bands at 4 k-points): 31 s on 16 vCPUs (Intel Xeon)"}, {"method": "r²SCAN0", "program": "our DFT code", "values": {"formation energy": -0.551}, "vCPU_hours": 0.46, "longest_run": "Our DFT code, r²SCAN0 relaxation (16 atoms, 8 k-points, 6 steps): 59 s on 16 vCPUs (AMD EPYC)"}, {"method": "r²SCANh", "program": "our DFT code", "values": {"formation energy": -0.558}, "vCPU_hours": 0.29, "longest_run": "Our DFT code, r²SCANh relaxation (16 atoms, 8 k-points, 6 steps): 23 s on 16 vCPUs (AMD EPYC)"}]}, "without_a_value": [{"methods": ["AM05 in VASP"], "why": "It ran, and gave no value of this that we count. Its report says: Elemental C couldn't be calculated in AM05, so there is no formation energy."}, {"methods": ["OFR2 in VASP"], "why": "Our set-up doesn't run it."}], "notes_on_the_results": {"notes_on_several_methods": [{"methods": ["BLYP", "revPBE", "RPBE", "B3LYP"], "note": "Its relaxation moved far from the starting structure, so its bonding may differ from the real crystal's."}]}}